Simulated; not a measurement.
{"formula": "CaAuF6", "space_group": "P-1", "property": "relaxed structure and formation energy", "method": {"name": "r²SCAN", "program": "our DFT code", "known_error": "On oxides and halides in our tests, it missed measured formation enthalpies by 0.07 eV per atom and volumes by 1% on average. Its competing phases and elements may have used any of our builds. Put on one zero, their energies agreed within 0.13 meV per atom in nine of ten, but about one magnetic run in fifty ended in another state."}, "notes": ["A learned potential took the relaxation's first steps, and DFT finished it. No distortion of lower symmetry was looked for, except any that an order of spins or orbitals brings, so the crystal may be unstable against one.", "The values with spin–orbit coupling rest on a further run, with no atom moved and the spins started along c. All the others leave it out. In our tests on six compounds, our DFT code and VASP differed by 0.01 eV per atom on average in the coupling's effect on the formation energy.", "The hull is built from a list of measured and predicted phases of these elements, in the same method. Most of those were relaxed by a learned potential and then loosely by DFT, which in a few left the potential's cell as it was.", "In our tests the cohesive energies of 22 transition metals missed by 0.4 eV per atom on average, and a compound carries its elements' errors in proportion.", "A label such as F1 counts that element's sites, in the structure's order.", "The formation energy is relative to fcc Ca, fcc Au and F₂ molecules.", "Our list of phases has no other structure of this formula, so none was compared.", "Its gap is called direct or indirect in the zone of the magnetic cell, which is twice as large as the crystal's primitive cell and folds its bands.", "r²SCAN can choose the wrong magnetic order, or give one to a crystal that really has none."], "caution": "Some of these results are doubtful; see the notes after them.", "values": {"formation_energy_eV_per_atom": -2.231, "energy_above_hull_meV_per_atom": 67, "cohesive_energy_eV_per_atom": 3.58, "band_gap_eV": 1.18, "gap_is_direct": false, "least_direct_gap_eV": 1.19, "density_g_per_cm3": 5.18, "volume_Å3_per_atom": 14.06, "magnetic_order": "antiferromagnetic", "kind_of_order_is_decided_in_this_method": true, "net_moment_μB_per_formula_unit": 0.0, "formation_energy_with_spin_orbit_eV_per_atom": -2.255, "band_gap_with_spin_orbit_eV": 1.11, "dimensions_of_bonding": 3, "is_polar": false, "nearest_neighbours_Å": {"Au–F": 1.93, "Ca–F": 2.28}, "neighbours": {"Ca": "8 F at 2.28 to 2.47 Å", "Au": "6 F (4 at 1.93 and 2 at 2.19 Å)", "F1": "1 Au at 1.93 Å and 1 Ca at 2.41 Å", "F2": "1 Au at 1.93 Å and 1 Ca at 2.28 Å", "F3": "1 Au at 2.19 Å and 2 Ca at 2.40 and 2.47 Å"}, "shortest_distances_of_other_pairs_Å": {"Ca–Au": 3.63}, "lowest_mixture_of_other_formulas": [{"formula": "CaAuF7", "space_group": "P-1", "share_of_atoms": 0.562, "formation_energy_eV_per_atom": -2.109, "structure_is_from": "our own calculations"}, {"formula": "CaAu2F8", "space_group": "P4/mcc", "share_of_atoms": 0.344, "formation_energy_eV_per_atom": -2.074, "structure_is_by_analogy": true}, {"formula": "CaF2", "space_group": "Fm-3m", "share_of_atoms": 0.094, "formation_energy_eV_per_atom": -4.245, "structure_is_from": "the Materials Project"}], "energy_above_that_mixture_meV_per_atom": 67}, "structure": {"cell": {"a": 4.227, "b": 5.304, "c": 5.658, "alpha": 74.63, "beta": 67.7, "gamma": 78.63}, "sites": [["Ca", "1a", 0, 0, 0], ["Au", "1h", 0.5, 0.5, 0.5], ["F", "2i", 0.1829, 0.2537, 0.5595], ["F", "2i", 0.1651, 0.6805, 0.7621], ["F", "2i", 0.4662, 0.7904, 0.1515]], "relaxed_in": "r²SCAN", "before_relaxation": {"source": "a calculated one from the Alexandria database", "space_group": "P-1", "cell": {"a": 4.328, "b": 5.29, "c": 5.703, "alpha": 75.73, "beta": 68.88, "gamma": 81.21}, "sites": [["Ca", "1a", 0, 0, 0], ["Au", "1h", 0.5, 0.5, 0.5], ["F", "2i", 0.1731, 0.2501, 0.5586], ["F", "2i", 0.181, 0.6706, 0.7717], ["F", "2i", 0.4652, 0.809, 0.1567]]}}, "notes_on_the_results": {"notes": ["Through its 8 F, Ca shares edges with 2 Ca and 2 Au, and corners with 4 Au. Through its 6 F, Au shares edges with 2 Ca, and corners with 4 Ca.", "Without a U, the gap in r²SCAN of a compound with moments on an open d shell can be several times too narrow."]}, "run_times": {"relaxation_and_ground_state": ["The learned potential PET-MAD, first guess at the structure, which DFT may not use (8 atoms): 10 s on 4 vCPUs (AMD EPYC).", "Our DFT code, r²SCAN single point, 3 runs (8 atoms): from 10 s (96 k-points, spin-polarised) to 17 s (175 k-points, spin-polarised, light settings) on 4 vCPUs (AMD EPYC), summing to 38 s.", "Our DFT code, r²SCAN single point, 14 runs (spin-polarised): from 6 s (8 atoms, 196 k-points, light settings) to 15 s (16 atoms, 180 k-points) on 16 vCPUs, summing to 2.2 min.", "Our DFT code, r²SCAN relaxation, 2 runs (spin-polarised): 13 s (16 atoms, 48 k-points, 8 steps) and 20 s (8 atoms, 175 k-points, 9 steps) on 16 vCPUs (AMD EPYC).", "Our DFT code, r²SCAN single point with band energies, 4 runs (16 atoms, spin-polarised): from 8 s (30 k-points, bands at 15 k-points) to 30 s (180 k-points, bands at 177 k-points) on 16 vCPUs (AMD EPYC), summing to 81 s.", "Our DFT code, r²SCAN+SOC single point with band energies (16 atoms, 30 k-points, bands at 15 k-points): 21 s on 16 vCPUs (AMD EPYC).", "Together these used 75 vCPU-minutes."]}}